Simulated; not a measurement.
{"formula": "LaTiSb3", "space_group": "Pbcm", "property": "plasma frequency and Fermi velocity", "method": {"name": "r²SCAN+rVV10", "program": "The DFT code and BoltzTraP2 26.3.1", "known_error": "In our tests on 28 metals, its plasma frequencies missed the measured ones by 13% in the median and were mostly too high, most of all in the magnets Fe and FeSn, at 1.7 and 2.6 times the measured."}, "notes": ["BoltzTraP2 interpolated the bands from 1265 irreducible k-points. The sums over the Fermi surface are at 300 K, without spin–orbit coupling. The plasma frequency is Drude's, unscreened. All electrons are taken to have one mean free path λ, which isn't calculated. Correlations that make electrons heavier are left out."], "structure": {"cell": {"a": 13.593, "b": 6.316, "c": 6.19}, "sites": [["La", "4d", 0.1872, 0.0074, 0.25], ["Ti", "4c", 0.5853, 0.25, 0], ["Sb", "4c", 0.9981, 0.25, 0], ["Sb", "4d", 0.2801, 0.5111, 0.25], ["Sb", "4d", 0.4287, 0.1083, 0.25]], "relaxed_in": "r²SCAN+rVV10", "starting_structure": "a calculated one from the Alexandria database"}, "values": {"plasma_frequency_eV": 3.35, "rms_fermi_velocity_1e5_m_per_s": 5.25, "resistivity_times_mean_free_path_1e-16_ohm_m2": 26.0, "lowest_plasma_frequency_eV": 1.18, "highest_plasma_frequency_eV": 4.07, "resistivity_times_mean_free_path_along_best_axis_1e-16_ohm_m2": 18.4, "resistivity_times_mean_free_path_along_worst_axis_1e-16_ohm_m2": 123}, "ground_state": {"method": "r²SCAN+rVV10", "program": "dft", "energy_above_hull_meV_per_atom": 6, "magnetic_order": "none"}, "notes_on_the_results": {"notes": ["The plasma frequency is 4.07 eV along c, 3.98 along b and 1.18 along a, with a root mean square of 3.35. On their own k-mesh, these sums have 0.42 states per eV and atom at the Fermi level.", "The resistivity times λ is 18.4 × 10⁻¹⁶ Ω m² along b, 18.9 along c and 123 along a, with a harmonic mean of 26.0."]}, "run_times": {"this_property": ["r²SCAN+rVV10 single point with band energies, 10 runs (20 atoms, 100 k-points): from 17 s (bands at 36 k-points) to 2.2 min (bands at 320 k-points) on 16 vCPUs, summing to 12 min.", "BoltzTraP2, band interpolation and Boltzmann transport, 5 runs (20 atoms): from 4 s (8 bands, 36 irreducible k-points) to 16 s (10 bands, 1,265 irreducible k-points) on 4 vCPUs (AMD EPYC), summing to 34 s.", "Together these used 3.3 vCPU-hours."]}}